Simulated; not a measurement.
{"formula": "InAl3As4", "space_group": "P-43m", "property": "Seebeck coefficient against doping and temperature", "of": {"carriers": "electrons"}, "method": {"name": "Boltzmann equation at a constant relaxation time, on r²SCAN's bands with spin–orbit coupling", "program": "The DFT code and BoltzTraP2 26.3.1"}, "notes": ["BoltzTraP2 interpolated the bands from 142 k-points that symmetry leaves distinct, and misses further points near the edges by about 1 meV.", "Each mass is that of one parabolic band with as many electrons and the same conductivity or Seebeck coefficient.", "While one sign of carrier conducts, the coefficient depends on how the relaxation time changes with energy, and not on its length. The second set of values has scattering in proportion to the density of states, which in doped crystals missed measurements by more, nearly always falling short, and sometimes had the wrong sign.", "Doping only moves the Fermi level in the static crystal's bands, which is crude at 10²¹ per cm³. Phonon drag and polarons are left out, and whether the crystal can be so doped or so heated isn't calculated.", "The remaining notes are on the crystal's structure and ground state.", "The gap in r²SCAN is typically 20 to 30% too narrow, by our tests."], "caution": "Some of these results are doubtful; see the notes after them.", "structure": {"cell": {"a": 5.78}, "sites": [["In", "1a", 0, 0, 0], ["Al", "3c", 0, 0.5, 0.5], ["As", "4e", 0.2606, 0.2606, 0.2606]], "relaxed_in": "r²SCAN", "starting_structure": "an ordered model of a disordered alloy, made by putting other elements into a structure from the Materials Project or the Crystallography Open Database and relaxing it with the learned potential PET-OMat"}, "values": {"net_doping_per_cm3": [1e+18, 1e+19, 1e+20, 1e+21], "seebeck_coefficient_microvolt_per_K": {"300 K": [-480, -286, -127, -40], "600 K": [-591, -394, -210, -80], "900 K": [-657, -460, -269, -117]}, "seebeck_coefficient_with_scattering_by_density_of_states_microvolt_per_K": {"300 K": [-421, -225, -72, -19], "600 K": [-514, -318, -142, -40], "900 K": [-576, -379, -193, -61]}, "conductivity_over_relaxation_time_1e18_per_ohm_m_s": {"300 K": [0.06, 0.6, 6.4, 63], "600 K": [0.063, 0.63, 6.4, 63], "900 K": [0.064, 0.64, 6.4, 62]}, "undoped_seebeck_coefficient_microvolt_per_K": {"900 K": -259}, "undoped_seebeck_coefficient_with_scattering_by_density_of_states_microvolt_per_K": {"900 K": -462}, "undoped_conductivity_over_relaxation_time_1e18_per_ohm_m_s": {"900 K": 0.00018}, "undoped_carriers_of_each_sign_per_cm3": {"900 K": 1700000000000000.0}, "fermi_level_above_the_conduction_band_bottom_eV": {"300 K": [-0.08, -0.02, 0.08, 0.32], "600 K": [-0.21, -0.09, 0.05, 0.31], "900 K": [-0.38, -0.2, 0.0, 0.29]}, "conductivity_mass_in_electron_masses": {"300 K": [0.47, 0.47, 0.44, 0.45], "600 K": [0.45, 0.45, 0.44, 0.45], "900 K": [0.44, 0.44, 0.44, 0.45]}, "seebeck_mass_in_electron_masses": {"300 K": [0.9, 0.91, 1.0, 1.3], "600 K": [1.1, 1.1, 1.1, 1.4], "900 K": [1.2, 1.2, 1.2, 1.5]}, "highest_power_factor_over_relaxation_time_1e10_W_per_m_K2_s": {"300 K": 11, "600 K": 40, "900 K": 85}, "doping_at_that_power_factor_per_cm3": {"300 K": 2e+20, "600 K": 1e+21, "900 K": 1e+21}, "seebeck_coefficient_at_that_power_factor_microvolt_per_K": {"300 K": -89, "600 K": -80, "900 K": -117}, "with_a_coefficient_of_at_least_100_microvolt_per_K": {"highest_power_factor_over_relaxation_time_1e10_W_per_m_K2_s": {"300 K": 11, "600 K": 39}, "doping_at_that_power_factor_per_cm3": {"300 K": 2e+20, "600 K": 6e+20}, "seebeck_coefficient_at_that_power_factor_microvolt_per_K": {"300 K": -101, "600 K": -101}}, "gap_of_these_bands_eV": 1.77}, "ground_state": {"method": "r²SCAN", "program": "dft", "energy_above_hull_meV_per_atom": 11, "magnetic_order": "none"}, "notes_on_the_results": {"notes": ["The bands have a gap of 1.77 eV, against a gap of 1.88 eV without spin–orbit coupling.", "Within 0.3 eV of their bottom, the conduction bands have minima at Γ (one valley), at Γ (one valley, 0.03 eV higher), at Γ (one valley, shared by 2 bands, 0.06 eV higher), at R (one valley, 0.08 eV higher) and further off at other points. Valleys with a barrier of under 15 meV between them count as one.", "The undoped values hang on the gap, and the coefficient above all on the assumption that electrons and holes have the same relaxation time. At 900 K they hold only for a perfect crystal, since a real one's defects can outnumber so few carriers. At 900 K the coefficient can be tens of μV/K off, since the sums count no state over 18 kT from the Fermi level. At 300 and 600 K the gap is too wide for the sums to give them.", "The highest power factor is sought among the dopings of 10¹⁷ to 10²¹ per cm³ that give the coefficient the carriers' own sign, and leave the Fermi level within 0.5 eV of the gap. At 600 and 900 K it is still rising at one of those limits. At 300 and 600 K its coefficient is under 100 μV/K in size, so the carriers' own conduction of heat would leave a poor thermoelectric."], "on_the_method": {"known_error": "In our only tests with gaps over 1 eV in r²SCAN, on three oxides and TiCoSb, whose gaps reach 2.2 eV, it fell short of all 14 measured coefficients, typically by a third."}}, "run_times": {"this_property": ["r²SCAN+SOC single point with band energies, 2 runs (8 atoms, 54 k-points): 13 s (bands at 2 k-points) and 27 s (bands at 19 k-points) on 4 vCPUs (Intel Xeon).", "r²SCAN+SOC single point with band energies, 2 runs (8 atoms, 54 k-points): 19 s (bands at 67 k-points) and 20 s (bands at 82 k-points) on 16 vCPUs (AMD EPYC).", "BoltzTraP2, band interpolation and Boltzmann transport (8 atoms, 24 bands, 142 irreducible k-points): 12 s on 4 vCPUs (AMD EPYC).", "BoltzTraP2, band interpolation and search for valleys (8 atoms, 24 bands, 142 irreducible k-points): 13 s on 4 vCPUs (AMD EPYC).", "Together these used 15 vCPU-minutes."]}}